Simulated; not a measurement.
{"formula": "Tl3TbAc2Te6", "space_group": "C2/m", "property": "band gap", "method": {"name": "HSE06, without phonons or spin–orbit coupling, but for the values that name the coupling", "program": "our DFT code", "known_error": "In our tests on six semiconductors with 4f electrons in the core, HSE06's gap was narrower than the measured one, mostly an edge of absorption, by 0.35 eV on average and by up to 0.6."}, "notes": ["Real 4f levels can lie within the gap, and absorb light below it.", "Coordinates of k are in the reciprocal axes of the conventional cell.", "The remaining notes are on the crystal's structure and ground state.", "Tb is calculated as trivalent, with its 4f electrons held in the core, so their moment and levels are left out. Its PAW file is pslibrary's, regenerated with an added f projector that was set by agreement with VASP.", "The ground state's values with spin–orbit coupling are our DFT code's without it, plus the changes that VASP finds in r²SCAN, since our DFT code can't add it with our PAW files that hold 4f electrons in the core."], "caution": "The crystal's structure or ground state is in some doubt; see the notes after the results.", "values": {"band_gap_eV": 1.45, "gap_type": "indirect", "valence_top_at": "zone-boundary point k = (0, 0, 0.5)", "conduction_bottom_at": "zone-boundary point k = (0.5, 0.5, −0.5)", "least_direct_gap_eV": 2.04, "least_direct_gap_at": "zone-boundary point k = (0, 0, 0.5)", "band_gap_with_spin_orbit_eV": 1.34, "least_direct_gap_with_spin_orbit_eV": 1.82}, "structure": {"cell": {"a": 8.086, "b": 13.981, "c": 8.472, "beta": 108.51}, "sites": [["Tl", "2a", 0, 0, 0], ["Tl", "4g", 0, 0.3291, 0], ["Tb", "2d", 0, 0.5, 0.5], ["Ac", "4h", 0, 0.1659, 0.5], ["Te", "4i", 0.2621, 0, 0.7303], ["Te", "8j", 0.2323, 0.3425, 0.725]], "relaxed_in": "r²SCAN+rVV10", "starting_structure": "a calculated one from the Alexandria database"}, "ground_state": {"method": "r²SCAN+rVV10", "program": "our DFT code", "energy_above_hull_meV_per_atom": 25, "band_gap_eV": 1.23, "band_gap_with_spin_orbit_eV": 1.12, "magnetic_order_without_4f_moments": "none"}, "notes_on_the_results": {"notes": ["The gap with spin–orbit coupling is HSE06's, less the 0.11 eV that the coupling takes from the gap in VASP's r²SCAN on this structure. That is only an estimate, and may be too wide, since VASP's band edges weren't searched for. The least direct gap with it is estimated in the same way. The coupling can't be added in our DFT code, since our PAW files with 4f electrons in the core are only scalar-relativistic.", "The remaining notes are on the crystal's structure and ground state.", "The ground state's band edges weren't searched for again with spin–orbit coupling, so its gap with that may be too wide."]}, "run_times": {"this_property": ["Our DFT code, HSE06 single point with band energies (12 atoms, 3×3×3 k-mesh, bands at 7 k-points): 7.4 min on 32 vCPUs (Intel Xeon)."]}}